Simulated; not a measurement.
{"formula": "RbNiCoCl6", "space_group": "P312", "property": "magnetic ground state among collinear orders", "method": {"name": "r²SCAN+U+rVV10 (U = 2.4 eV on Ni and 2.3 eV on Co)", "program": "dft", "known_error": "On oxides and halides with a U in our tests, it told rightly whether a magnet has a net moment or is an antiferromagnet in 158 of 184, missed measured ordered moments by 0.3 μB on average, and gave an order to 10 of 11 that really have none. Its competing phases and elements may have used any of our builds. Put on one zero, their energies agreed within 0.13 meV per atom in nine of ten, but about one magnetic run in fifty ended in another state."}, "notes": ["The moments are spins alone, and a site's is that within a sphere whose radius is about 0.4 of its atom's shortest bond.", "In our tests on five chlorides and bromides, the gap in r²SCAN with a U was up to 1.5 eV too narrow."], "caution": "Some of these results are doubtful; see the notes after them.", "structure": {"cell": {"a": 6.042, "c": 7.34}, "sites": [["Rb", "1a", 0, 0, 0], ["Ni", "1d", "1/3", "2/3", 0.5], ["Co", "1f", "2/3", "1/3", 0.5], ["Cl", "6l", 0.3712, 0.0152, 0.6789]], "relaxed_in": "r²SCAN+U+rVV10 (U = 2.4 eV on Ni and 2.3 eV on Co)", "starting_structure": "a calculated one from the Alexandria database"}, "values": {"magnetic_order": "ferromagnetic", "kind_of_order_is_decided_in_this_method": false, "net_moment_μB_per_formula_unit": 2.0, "magnetisation_T": 0.1, "site_moments_μB": {"Ni": 1.67, "Cl": 0.04}, "list_of_orders": [{"order": "parallel spins", "energy_meV_per_magnetic_atom": 0}, {"order": "spins opposed in none of the Ni–Ni pairs at 6.04 Å and all at 7.34 Å", "energy_meV_per_magnetic_atom": 0.1}, {"order": "spins opposed in 2/3 of the Ni–Ni pairs at 6.04 Å and none at 7.34 Å", "energy_meV_per_magnetic_atom": 0.3}, {"order": "spins opposed in 2/3 of the Ni–Ni pairs at 6.04 Å and all at 7.34 Å", "energy_meV_per_magnetic_atom": 0.3}]}, "ground_state": {"method": "r²SCAN+U+rVV10", "program": "dft", "energy_above_hull_meV_per_atom": 84}, "notes_on_the_results": {"notes": ["By their coarse meshes of k-points, the list's energies can be several meV off.", "The lowest orders that were compared lie within 1 meV per magnetic atom of each other, so in this method the crystal would order only below about 10 K, if at all, unless other pairs of spins couple more strongly.", "The magnetic order is undecided, since the lowest states are too close to rank with confidence. One of them has opposed spins and no net moment, and the values are for another.", "This is the lowest state found from ten collinear starts. The list's distances and energies, per Ni, are from rougher runs with fewer k-points, on the structure relaxed from parallel spins. With the full k-points, and relaxed only where that promised a gain, the best other state lies within 0.1 meV per Ni of it. The list leaves out the state without moments, which lies at +2378.", "A run that starts from free atoms' orbitals, with high parallel spins, ends instead in another insulating state with moments of 2.9 μB. That lies 64 meV per atom above the lowest state that a search of the orbitals finds, with both on a starting guess that a learned potential had relaxed and DFT hadn't."]}}